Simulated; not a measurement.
{"formula": "La6SbTe3S2", "space_group": "C2/m", "property": "Mössbauer parameters", "of": {"nucleus": "121Sb"}, "method": {"name": "r²SCAN+rVV10", "program": "dft", "known_error": "In our tests its isomer shifts missed 16 measured ones by 0.5 mm/s on average, and its quadrupole couplings missed 83 measured ones of various elements, three of them Sb's, by 10% in the median."}, "notes": ["The parameters are for atoms at rest. Velocities are for the γ ray of 37.13 keV. The coupling is eQVzz, for the ground level's tabulated quadrupole moment Q of −543 mb (Stone, IAEA, INDC(NDS)-0833, 2021).", "The isomer shift is against InSb, from the density at the nucleus by a straight line that is fitted to the measured shifts of 16 sites. In our tests that line put InSb itself at +0.47 mm/s, and not at zero. How well it ranks similar crystals hasn't been tested.", "Spin–orbit coupling is left out, which can move the gradients at and beside Sb and Te. In our tests it moved some heavy elements' by next to nothing, and Bi's in Bi₂Se₃ by over half."], "caution": "Some of these results are doubtful; see the notes after them.", "values": {"sites": {"Sb": {"isomer_shift_mm_per_s": 1.14, "quadrupole_coupling_mm_per_s": -0.38, "Vzz_1e21_V_per_m2": 0.86, "asymmetry": 0.64, "Vzz_axis": "at 74° to its shortest bond (to La)"}}}, "structure": {"cell": {"a": 7.627, "b": 13.201, "c": 7.815, "beta": 109}, "sites": [["La", "4i", 0.2768, 0, 0.7818], ["La", "8j", 0.2487, 0.1747, 0.2227], ["Sb", "2a", 0, 0, 0], ["Te", "2d", 0, 0.5, 0.5], ["Te", "4h", 0, 0.1606, 0.5], ["S", "4g", 0, 0.3322, 0]], "relaxed_in": "r²SCAN+rVV10", "starting_structure": "a calculated one from the Alexandria database"}, "ground_state": {"method": "r²SCAN+rVV10", "program": "dft", "energy_above_hull_meV_per_atom": 33, "magnetic_order": "none"}, "notes_on_the_results": {"notes": ["At Sb, a coarser mesh of k-points changes the quadrupole coupling by 0.02 mm/s.", "By Löwdin's projections, Sb's valence shell holds 1.48 s and 3.81 p electrons, of which the p orbital along the axis of Vzz holds 1.28 electrons, and the two across it 1.27 each on average. These counts move charge from anions to cations, so they compare only between sites with like neighbours, and to about 0.03 electron. In our tests an imbalance of under 0.2 electron followed the gradient poorly. In a few test crystals an s electron was worth about −19 mm/s of shift, and a p electron +1."]}, "run_times": {"this_property": ["r²SCAN+rVV10 single point with electric field gradients, 2 runs (12 atoms): 20 s (256 k-points) and 33 s (525 k-points) on 16 vCPUs (AMD EPYC).", "r²SCAN+rVV10 single point (12 atoms, 256 k-points): 31 s on 16 vCPUs (AMD EPYC).", "Together these used 22 vCPU-minutes."]}}